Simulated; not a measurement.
{"formula": "Sc2In", "space_group": "P6_3/mmc", "property": "magnetic moments under pressure", "method": {"name": "r²SCAN, from cells of slightly less and more volume with the shape and atoms relaxed, at 0 K", "program": "dft", "known_error": "In our tests of r²SCAN on three strongly magnetic metals, the net moment's fall with pressure was within 12% of the measured one in two of them, but three times too small in YFe₂, and in 29 crystals whose d ln m/d ln V was 1 or more, another meta-GGA found no magnetic order in half, and typically differed by a factor of two in the rest."}, "notes": ["The remaining notes are on the crystal's structure and ground state.", "r²SCAN can give a metal moments that are too large, or that the real one lacks, and can choose the wrong order."], "values": {"log_moment_slope_with_log_volume": 0.23, "hydrostatic_bulk_modulus_GPa": 70.5}, "structure": {"cell": {"a": 5.034, "c": 6.296}, "sites": [["Sc", "2a", 0, 0, 0], ["Sc", "2c", "1/3", "2/3", 0.25], ["In", "2d", "1/3", "2/3", 0.75]], "relaxed_in": "r²SCAN", "starting_structure": "a calculated one from the Materials Project"}, "ground_state": {"method": "r²SCAN", "program": "dft", "energy_above_hull_meV_per_atom": 0, "magnetic_order": "ferromagnetic"}, "notes_on_the_results": {"notes": ["With 2% less and more volume (steps of 0.02 in ln V), and the shape and atoms relaxed, in the same magnetic order, the pressure changes by +1.47 and −1.35 GPa, which is a bulk modulus of 70.5 GPa. Each 1% of volume changes a by 0.31% and c by 0.38%.", "The integral of the spin density's size, which is 0.38 μB per atom, changes by −0.45% when squeezed and by +0.49% when stretched, so d ln m/d ln V is 0.23. The net moment changes by −0.001 and +0.001 μB per formula unit."]}, "run_times": {"this_property": ["r²SCAN relaxation in a fixed cell, 5 runs (6 atoms, 800 k-points, spin-polarised, 1 step): 10 to 19 s each on 16 vCPUs, summing to 69 s."]}}